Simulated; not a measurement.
{"formula": "LiRu2Ga3", "space_group": "Cmmm", "property": "electric field gradients and quadrupole couplings", "method": {"name": "r²SCAN", "program": "dft", "known_error": "In our tests on 74 crystals, 83 quadrupole couplings of various elements lay typically 10% from the measured ones, and within 25% four times in five, though small ones can be far off."}, "notes": ["The gradients are for atoms at rest. Vzz is the tensor's principal value of largest size. A coupling is the size of eQVzz/h, for the isotope's tabulated quadrupole moment Q (Stone, IAEA, INDC(NDS)-0833, 2021). A site's number counts its element's sites in the structure's order."], "caution": "Some of these results are doubtful; see the notes after them.", "values": {"sites": {"Li": {"Vzz_1e21_V_per_m2": 0.27, "asymmetry": 0.11, "isotope": "7Li", "quadrupole_coupling_size_MHz": 0.265, "highest_NQR_line_MHz": 0.133}, "Ru": {"Vzz_1e21_V_per_m2": -1.71, "asymmetry": 0.09, "isotope": "101Ru", "quadrupole_coupling_size_MHz": 19.1, "highest_NQR_line_MHz": 5.71}, "Ga1": {"Vzz_1e21_V_per_m2": 13.7, "asymmetry": 0.59, "Vzz_axis": "along a", "isotope": "69Ga", "quadrupole_coupling_size_MHz": 56.6, "highest_NQR_line_MHz": 29.9}, "Ga2": {"Vzz_1e21_V_per_m2": 4.5, "asymmetry": 0.99, "isotope": "69Ga", "quadrupole_coupling_size_MHz": 18.6, "highest_NQR_line_MHz": 10.7}}}, "structure": {"cell": {"a": 4.208, "b": 12.951, "c": 3.009}, "sites": [["Li", "2a", 0, 0, 0], ["Ru", "4i", 0, 0.3442, 0], ["Ga", "2c", 0.5, 0, 0.5], ["Ga", "4j", 0, 0.177, 0.5]], "relaxed_in": "r²SCAN", "starting_structure": "a calculated one from the Alexandria database"}, "ground_state": {"method": "r²SCAN", "program": "dft", "energy_above_hull_meV_per_atom": 11, "magnetic_order": "none"}, "notes_on_the_results": {"notes": ["By Löwdin's projections, Ga1's p orbital along the axis of Vzz holds 0.66 electrons, and the two across it 0.80 each on average; Ga2's p orbital along the axis of Vzz holds 0.71 electrons, and the two across it 0.74 each on average. These counts move charge from anions to cations, so they compare only between sites with like neighbours, and to about 0.03 electron. In our tests an imbalance of under 0.2 electron followed the gradient poorly.", "At Li and Ru, a coarser mesh of k-points may change the gradient by up to a quarter, or by 0.04 × 10²¹ V/m² where it is small.", "Where the asymmetry is near 1, Vzz's sign and axis say little."]}, "run_times": {"this_property": ["r²SCAN single point with electric field gradients (6 atoms, 4,800 k-points): 8 s on 16 vCPUs (AMD EPYC).", "r²SCAN single point with electric field gradients (6 atoms, 2,304 k-points): 17 s on 4 vCPUs (AMD EPYC).", "r²SCAN single point (6 atoms, 1,080 k-points): 11 s on 4 vCPUs (AMD EPYC).", "Together these used 4.0 vCPU-minutes."]}}